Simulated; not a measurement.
{"formula": "LaIr2Sn4", "space_group": "Pnma", "property": "relaxed structure and formation energy", "method": {"name": "r²SCAN", "program": "our DFT code", "known_error": "On alloys and other crystals with few anions or none in our tests, it missed measured formation enthalpies by 0.05 eV per atom and volumes by 1.5% on average. Its competing phases and elements may have used any of our builds. Put on one zero, their energies agreed within 0.13 meV per atom in nine of ten, but about one magnetic run in fifty ended in another state."}, "notes": ["A learned potential took the relaxation's first steps, and DFT finished it. No distortion of lower symmetry was looked for, except any that an order of spins or orbitals brings, so the crystal may be unstable against one.", "The values with spin–orbit coupling rest on a further run, with no atom moved. All the others leave it out. In our tests on six compounds, our DFT code and VASP differed by 0.01 eV per atom on average in the coupling's effect on the formation energy.", "The hull is built from a list of measured and predicted phases of these elements, in the same method. Most of those were relaxed by a learned potential and then loosely by DFT, which in a few left the potential's cell as it was.", "In our tests the cohesive energies of 22 transition metals missed by 0.4 eV per atom on average, and a compound carries its elements' errors in proportion.", "The states at the Fermi level are averaged over about 0.1 eV.", "A label such as Ir1 counts that element's sites, in the structure's order.", "The formation energy is relative to double hcp La, fcc Ir and grey Sn.", "Our list of phases has no other structure of this formula, so none was compared.", "r²SCAN puts grey tin, the reference for Sn, about 0.1 eV per atom too far below white tin, the metal (against the real difference in Mehl et al., arXiv:2010.07168). So a metal's formation energy can be about 0.1 eV too high for each Sn atom, as our fit to measured intermetallics also finds, with a wide scatter. That changes its energy above the hull only where elemental Sn is a competing phase."], "values": {"formation_energy_eV_per_atom": -0.604, "energy_above_hull_meV_per_atom": 0, "cohesive_energy_eV_per_atom": 5.06, "band_gap_eV": 0.0, "states_at_fermi_level_per_eV_per_atom": 0.25, "unenhanced_sommerfeld_coefficient_mJ_per_K2_per_mol_of_atoms": 0.6, "density_g_per_cm3": 10.88, "volume_Å3_per_atom": 21.77, "magnetic_order": "none", "formation_energy_with_spin_orbit_eV_per_atom": -0.592, "band_gap_with_spin_orbit_eV": 0.0, "states_at_fermi_level_with_spin_orbit_per_eV_per_atom": 0.25, "dimensions_of_bonding": 3, "is_polar": false, "nearest_neighbours_Å": {"Ir–Sn": 2.71, "La–Sn": 3.2}, "neighbours": {"La": "10 Sn at 3.20 to 3.70 Å and 4 Ir (2 at 3.51 and 2 at 3.52 Å) [1 more Sn at 4.06 Å]", "Ir1 and Ir2": "7 Sn at 2.71 to 2.86 Å and 2 La at 3.51 to 3.52 Å", "Sn1": "4 Ir (1 at 2.72, 1 at 2.73 and 2 at 2.86 Å), 9 Sn at 3.10 to 3.74 Å and 1 La at 3.70 Å [1 more La at 4.06 Å]", "Sn2 and Sn4": "3 Ir at 2.71 to 2.80 Å, 4 Sn at 3.04 to 3.27 Å and 3 La at 3.20 to 3.43 Å", "Sn3": "4 Ir (1 at 2.77, 2 at 2.80 and 1 at 2.85 Å), 5 Sn (1 at 3.04, 2 at 3.27 and 2 at 3.35 Å) and 3 La (2 at 3.24 and 1 at 3.57 Å)"}, "lowest_mixture_of_other_formulas": [{"formula": "La2Ir3Sn5", "space_group": "Cmc2_1", "share_of_atoms": 0.549, "formation_energy_eV_per_atom": -0.696, "structure_is_from": "Alexandria"}, {"formula": "IrSn2", "space_group": "Fm-3m", "share_of_atoms": 0.231, "formation_energy_eV_per_atom": -0.298, "structure_is_from": "the Materials Project"}, {"formula": "La3Ir4Sn13", "space_group": "Pm-3n", "share_of_atoms": 0.22, "formation_energy_eV_per_atom": -0.564, "structure_is_from": "the Materials Project"}], "energy_above_that_mixture_meV_per_atom": -29}, "structure": {"cell": {"a": 18.565, "b": 4.523, "c": 7.258}, "sites": [["La", "4c", 0.1416, 0.25, 0.0044], ["Ir", "4c", 0.2133, 0.25, 0.5186], ["Ir", "4c", 0.4654, 0.25, 0.7521], ["Sn", "4c", 0.0672, 0.25, 0.4778], ["Sn", "4c", 0.305, 0.25, 0.2244], ["Sn", "4c", 0.318, 0.25, 0.8066], ["Sn", "4c", 0.4681, 0.25, 0.3657]], "relaxed_in": "r²SCAN", "before_relaxation": {"source": "a calculated one from the Alexandria database", "space_group": "Pnma", "cell": {"a": 18.64, "b": 4.558, "c": 7.289}, "sites": [["La", "4c", 0.1422, 0.25, 0.0043], ["Ir", "4c", 0.214, 0.25, 0.5179], ["Ir", "4c", 0.465, 0.25, 0.7515], ["Sn", "4c", 0.0674, 0.25, 0.479], ["Sn", "4c", 0.3064, 0.25, 0.2227], ["Sn", "4c", 0.3174, 0.25, 0.8052], ["Sn", "4c", 0.468, 0.25, 0.3658]]}}, "notes_on_the_results": {"notes": ["The relaxed crystal is itself among the listed phases, one built by analogy with a form of LaRh₂Sn₄.", "No lower state came from starting with parallel spins."]}, "run_times": {"relaxation_and_ground_state": ["The learned potential PET-MAD, first guess at the structure, which DFT may not use (28 atoms): 13 s on 4 vCPUs (Intel Xeon).", "Our DFT code, r²SCAN single point (28 atoms, 16 k-points, spin-polarised): 67 s on 4 vCPUs (Intel Xeon).", "Our DFT code, r²SCAN single point, 4 runs (28 atoms): from 14 s (56 k-points, light settings) to 36 s (56 k-points, spin-polarised, light settings) on 16 vCPUs (Intel Xeon), summing to 1.8 min.", "Our DFT code, r²SCAN relaxation (28 atoms, 80 k-points, 6 steps): 45 s on 16 vCPUs (Intel Xeon).", "Our DFT code, r²SCAN single point with band energies (28 atoms, 84 k-points, bands at 108 k-points): 76 s on 16 vCPUs (Intel Xeon).", "Our DFT code, r²SCAN single point with density of states (28 atoms, 30 k-points, 240-point k-mesh for the density of states): 25 s on 16 vCPUs (Intel Xeon).", "Our DFT code, r²SCAN+SOC single point with density of states (28 atoms, 30 k-points, 240-point k-mesh for the density of states): 3.1 min on 16 vCPUs (Intel Xeon).", "Together these used 2.0 vCPU-hours."]}}